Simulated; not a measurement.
{"formula": "Sc4Rh2PtAu", "space_group": "R-3m", "property": "relaxed structure and formation energy", "method": {"name": "r²SCAN", "program": "dft", "known_error": "On alloys and other crystals with few anions or none in our tests, it missed measured formation enthalpies by 0.05 eV per atom and volumes by 1.5% on average. Its competing phases and elements may have used any of our builds. Put on one zero, their energies agreed within 0.13 meV per atom in nine of ten, but about one magnetic run in fifty ended in another state."}, "notes": ["A learned potential took the relaxation's first steps, and DFT finished it. No distortion of lower symmetry was looked for, except any that an order of spins or orbitals brings, so the crystal may be unstable against one.", "The values with spin–orbit coupling rest on a further run, with no atom moved. All the others leave it out.", "The hull is built from a list of measured and predicted phases of these elements, in the same method. Most of those were relaxed by a learned potential and then loosely by DFT, which in a few left the potential's cell as it was.", "In our tests the cohesive energies of 22 transition metals missed by 0.4 eV per atom on average, and a compound carries its elements' errors in proportion.", "The states at the Fermi level are averaged over about 0.1 eV.", "A label such as Sc1 counts that element's sites, in the structure's order.", "The formation energy is relative to hcp Sc (ferromagnetic in r²SCAN, unlike the real metal; the moments lower that metal by about 40 meV per Sc atom), fcc Rh, fcc Pt and fcc Au.", "Our list of phases has no other structure of this formula, so none was compared."], "values": {"formation_energy_eV_per_atom": -1.038, "energy_above_hull_meV_per_atom": 44, "cohesive_energy_eV_per_atom": 5.55, "band_gap_eV": 0.0, "states_at_fermi_level_per_eV_per_atom": 0.53, "unenhanced_sommerfeld_coefficient_mJ_per_K2_per_mol_of_atoms": 1.24, "density_g_per_cm3": 9.18, "volume_Å3_per_atom": 17.58, "magnetic_order": "none", "formation_energy_with_spin_orbit_eV_per_atom": -1.04, "band_gap_with_spin_orbit_eV": 0.0, "states_at_fermi_level_with_spin_orbit_per_eV_per_atom": 0.53, "dimensions_of_bonding": 3, "is_polar": false, "nearest_neighbours_Å": {"Sc–Rh": 2.78, "Sc–Pt": 2.79, "Sc–Au": 2.85}, "neighbours": {"Sc1": "1 Pt at 2.79 Å, 4 Rh (3 at 2.83 and 1 at 2.91 Å), 3 Au at 2.85 Å and 6 Sc (3 at 3.27 and 3 at 3.33 Å)", "Sc2": "4 Rh (1 at 2.78 and 3 at 2.84 Å), 3 Pt at 2.82 Å, 1 Au at 2.88 Å and 6 Sc (3 at 3.23 and 3 at 3.27 Å)", "Rh": "8 Sc at 2.78 to 2.91 Å, 3 Pt at 3.26 Å and 3 Au at 3.29 Å", "Pt": "8 Sc (2 at 2.79 and 6 at 2.82 Å) and 6 Rh at 3.26 Å", "Au": "8 Sc (6 at 2.85 and 2 at 2.88 Å) and 6 Rh at 3.29 Å"}, "lowest_mixture_of_other_formulas": [{"formula": "ScRh", "space_group": "Pm-3m", "share_of_atoms": 0.5, "formation_energy_eV_per_atom": -1.075, "structure_is_from": "the Materials Project"}, {"formula": "ScPt", "space_group": "Cmcm", "share_of_atoms": 0.25, "formation_energy_eV_per_atom": -1.32, "structure_is_from": "OQMD"}, {"formula": "ScAu", "space_group": "Cmcm", "share_of_atoms": 0.25, "formation_energy_eV_per_atom": -0.86, "structure_is_by_analogy": true}], "energy_above_that_mixture_meV_per_atom": 44}, "structure": {"cell": {"a": 4.629, "c": 22.739}, "sites": [["Sc", "6c", 0, 0, 0.1228], ["Sc", "6c", 0, 0, 0.3733], ["Rh", "6c", 0, 0, 0.2509], ["Pt", "3a", 0, 0, 0], ["Au", "3b", 0, 0, 0.5]], "relaxed_in": "r²SCAN", "before_relaxation": {"source": "a calculated one from the Alexandria database", "space_group": "R-3m", "cell": {"a": 4.658, "c": 22.815}, "sites": [["Sc", "6c", 0, 0, 0.1228], ["Sc", "6c", 0, 0, 0.3731], ["Rh", "6c", 0, 0, 0.2506], ["Pt", "3a", 0, 0, 0], ["Au", "3b", 0, 0, 0.5]]}}, "notes_on_the_results": {"notes": ["The ScPt in the mixture lies 15 meV per atom below a measured form, which is in space group Pm-3m (COD 1523662).", "The ScAu in the mixture lies 5 meV per atom below a measured form, which is in space group Pm-3m (COD 1510291).", "No lower state came from starting with parallel or opposed spins."]}, "run_times": {"relaxation_and_ground_state": ["The learned potential PET-MAD, first guess at the structure, which DFT may not use (8 atoms): 9 s on 4 vCPUs (AMD EPYC).", "r²SCAN single point, 9 runs: from 9 s (8 atoms, 64 k-points, spin-polarised) to 28 s (16 atoms, 128 k-points, spin-polarised, light settings) on 4 vCPUs (AMD EPYC), summing to 2.6 min.", "r²SCAN single point, 2 runs (16 atoms, 128 k-points, spin-polarised, light settings): 16 to 20 s each on 16 vCPUs (AMD EPYC).", "r²SCAN relaxation (8 atoms, 256 k-points, 5 steps): 18 s on 4 vCPUs (AMD EPYC).", "r²SCAN single point with band energies (8 atoms, 392 k-points, bands at 154 k-points): 23 s on 4 vCPUs (AMD EPYC).", "r²SCAN single point with density of states (8 atoms, 196 k-points, 1,568-point k-mesh for the density of states): 15 s on 4 vCPUs (AMD EPYC).", "r²SCAN+SOC single point with density of states (8 atoms, 196 k-points, 1,568-point k-mesh for the density of states): 18 s on 16 vCPUs (AMD EPYC).", "Together these used 29 vCPU-minutes."]}}